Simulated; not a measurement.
{"formula": "SrCa2As2", "space_group": "P-3m1", "property": "Seebeck coefficient against doping and temperature", "of": {"carriers": "electrons"}, "method": {"name": "Boltzmann equation at a constant relaxation time, on r²SCAN's bands with spin–orbit coupling and without rVV10", "program": "The DFT code and BoltzTraP2 26.3.1", "known_error": "In our only tests with gaps over 1 eV in r²SCAN, on three oxides and TiCoSb, whose gaps reach 2.2 eV, it fell short of all 14 measured coefficients, typically by a third."}, "notes": ["BoltzTraP2 interpolated the bands from 130 k-points that symmetry leaves distinct, and misses further points near the edges by about 5 meV.", "Each mass is that of one parabolic band with as many electrons and the same conductivity or Seebeck coefficient.", "The values without an axis are for grains of all orientations side by side.", "While one sign of carrier conducts, the coefficient depends on how the relaxation time changes with energy, and not on its length. The second set of values has scattering in proportion to the density of states, which in doped crystals missed measurements by more, nearly always falling short, and sometimes had the wrong sign.", "The highest power factor is sought among the dopings of 10¹⁷ to 10²¹ per cm³ that give the coefficient the carriers' own sign, and leave the Fermi level within 0.5 eV of the gap.", "Doping only moves the Fermi level in the static crystal's bands, which is crude at 10²¹ per cm³. Phonon drag and polarons are left out, and whether the crystal can be so doped or so heated isn't calculated.", "The remaining notes are on the crystal's structure and ground state.", "The gap in r²SCAN+rVV10 is typically 20 to 30% too narrow, by our tests."], "caution": "Some of these results are doubtful; see the notes after them.", "values": {"net_doping_per_cm3": [1e+18, 1e+19, 1e+20, 1e+21], "seebeck_coefficient_microvolt_per_K": {"300 K": [-559, -362, -178, -64], "600 K": [-662, -464, -272, -112], "900 K": [-718, -520, -324, -144]}, "seebeck_coefficient_with_scattering_by_density_of_states_microvolt_per_K": {"300 K": [-501, -305, -126, -16], "600 K": [-593, -395, -203, -60], "900 K": [-652, -454, -260, -97]}, "seebeck_coefficient_by_axis_microvolt_per_K": {"a": {"300 K": [-557, -360, -175, -57], "600 K": [-654, -456, -264, -104], "900 K": [-710, -512, -317, -138]}, "c": {"300 K": [-565, -369, -186, -78], "600 K": [-679, -481, -289, -127], "900 K": [-734, -536, -339, -154]}}, "conductivity_over_relaxation_time_1e18_per_ohm_m_s": {"300 K": [0.036, 0.35, 3.4, 27], "600 K": [0.031, 0.31, 3.0, 25], "900 K": [0.027, 0.27, 2.6, 23]}, "conductivity_over_relaxation_time_by_axis_1e18_per_ohm_m_s": {"a": {"300 K": [0.038, 0.38, 3.7, 26], "600 K": [0.032, 0.32, 3.1, 24], "900 K": [0.026, 0.26, 2.6, 22]}, "c": {"300 K": [0.03, 0.3, 3.0, 28], "600 K": [0.029, 0.29, 2.8, 27], "900 K": [0.027, 0.27, 2.7, 25]}}, "undoped_seebeck_coefficient_microvolt_per_K": {"900 K": -517}, "undoped_seebeck_coefficient_with_scattering_by_density_of_states_microvolt_per_K": {"900 K": -421}, "undoped_seebeck_coefficient_by_axis_microvolt_per_K": {"a": {"900 K": -690}, "c": {"900 K": -260}}, "undoped_conductivity_over_relaxation_time_1e18_per_ohm_m_s": {"900 K": 9.2e-05}, "undoped_conductivity_over_relaxation_time_by_axis_1e18_per_ohm_m_s": {"a": {"900 K": 8.2e-05}, "c": {"900 K": 0.00011}}, "undoped_carriers_of_each_sign_per_cm3": {"900 K": 2500000000000000.0}, "fermi_level_above_the_conduction_band_bottom_eV": {"300 K": [-0.1, -0.04, 0.03, 0.18], "600 K": [-0.27, -0.15, -0.02, 0.16], "900 K": [-0.46, -0.28, -0.1, 0.13]}, "conductivity_mass_in_electron_masses": {"300 K": [0.79, 0.8, 0.82, 1.1], "600 K": [0.92, 0.92, 0.94, 1.1], "900 K": [1.1, 1.1, 1.1, 1.2]}, "seebeck_mass_in_electron_masses": {"300 K": [1.7, 1.7, 1.7, 2.2], "600 K": [1.8, 1.8, 1.9, 2.1], "900 K": [1.9, 1.9, 1.9, 1.9]}, "highest_power_factor_over_relaxation_time_1e10_W_per_m_K2_s": {"300 K": 12, "600 K": 33, "900 K": 48}, "doping_at_that_power_factor_per_cm3": {"300 K": 2e+20, "600 K": 6e+20, "900 K": 8e+20}, "seebeck_coefficient_at_that_power_factor_microvolt_per_K": {"300 K": -127, "600 K": -139, "900 K": -164}, "gap_of_these_bands_eV": 1.87}, "structure": {"cell": {"a": 4.798, "c": 7.574}, "sites": [["Sr", "1a", 0, 0, 0], ["Ca", "2d", "1/3", "2/3", 0.3532], ["As", "2d", "1/3", "2/3", 0.7575]], "relaxed_in": "r²SCAN+rVV10", "starting_structure": "a calculated one from the Alexandria database"}, "ground_state": {"method": "r²SCAN+rVV10", "program": "dft", "energy_above_hull_meV_per_atom": 0, "magnetic_order": "none"}, "notes_on_the_results": {"notes": ["The bands have a gap of 1.87 eV, against a gap of 1.89 eV without spin–orbit coupling.", "Within 0.3 eV of their bottom, the conduction bands have minima at M (3 valleys) and at K (2 valleys, 0.16 eV higher). Valleys with a barrier of under 15 meV between them count as one.", "The undoped values hang on the gap, and the coefficient above all on the assumption that electrons and holes have the same relaxation time. At 900 K they hold only for a perfect crystal, since a real one's defects can outnumber so few carriers. At 900 K the coefficient can be tens of μV/K off, since the sums count no state over 18 kT from the Fermi level. At 300 and 600 K the gap is too wide for the sums to give them."]}, "run_times": {"this_property": ["r²SCAN single point, 2 runs (5 atoms): 5 s (75 k-points) and 8 s (288 k-points) on 4 vCPUs (AMD EPYC).", "r²SCAN single point with band energies, 2 runs (5 atoms, 75 k-points): 7 s (bands at 21 k-points) and 10 s (bands at 68 k-points) on 4 vCPUs (AMD EPYC).", "r²SCAN+SOC single point with band energies, 2 runs (5 atoms, 75 k-points): 10 s (bands at 38 k-points) and 12 s (bands at 26 k-points) on 4 vCPUs (AMD EPYC).", "r²SCAN+SOC single point with band energies (5 atoms, 75 k-points, bands at 106 k-points): 17 s on 16 vCPUs (AMD EPYC).", "BoltzTraP2, band interpolation and Boltzmann transport (5 atoms, 8 bands, 130 irreducible k-points): 6 s on 4 vCPUs (AMD EPYC).", "BoltzTraP2, band interpolation and search for valleys (5 atoms, 8 bands, 130 irreducible k-points): 3 s on 4 vCPUs (AMD EPYC).", "Together these used 8.6 vCPU-minutes."]}}